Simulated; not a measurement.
{"formula": "(NH4)2TeBr6", "space_group": "Fm-3m", "property": "refractive index and optical absorption", "method": {"name": "r²SCAN+rVV10 by independent particles, moved to HSE06's gap, without excitons, local fields, phonons or spin–orbit coupling", "program": "dft", "known_error": "In our tests on three crystals of molecules or rare-gas atoms the refractive index was 6 to 9% too high, partly because their relaxed cells are denser than the measured ones."}, "notes": ["The onsets rest on HSE06's gap, which is too narrow in such crystals, and leave out excitons, which lower a real edge and so take back much of that error, or reverse it. In our two tests, that gap lay 0.3 and 0.4 eV above the measured edge of absorption."], "caution": "Some of these results are doubtful; see the notes after them.", "values": {"refractive_index_at_long_wavelengths": 2.23, "electronic_permittivity": 4.97, "refractive_index_at_589_nm": 2.47, "abbe_number": null, "onset_of_direct_absorption_at_1_per_μm_eV": 2.69, "onset_above_band_gap_eV": 0.36, "onset_of_direct_absorption_at_10_per_μm_eV": 2.83, "direct_absorption_at_589_nm_per_μm": 0, "efficiency_of_an_ideal_solar_cell_0.5_μm_thick_by_direct_absorption_percent": 7.6}, "structure": {"cell": {"a": 10.635}, "sites": [["N", "8c", 0.25, 0.25, 0.25], ["H", "32f", 0.3057, 0.3057, 0.3057], ["Te", "4a", 0, 0, 0], ["Br", "24e", 0.2543, 0, 0]], "relaxed_in": "r²SCAN+rVV10", "starting_structure": "a calculated one from the Open Quantum Materials Database"}, "ground_state": {"method": "r²SCAN+rVV10", "program": "dft", "energy_above_hull_meV_per_atom": 0, "magnetic_order": "none"}, "notes_on_the_results": {"notes": ["Every transition is moved up by 0.41 eV, which makes the least direct gap 2.69 eV, as in HSE06. The band gap in HSE06 is 2.33 eV, and without phonons nothing is absorbed between the two.", "The transition across r²SCAN+rVV10's least direct gap, at L, is allowed: its Kane energy 2|p|²/m is 1.75 eV, as a mean over polarisations.", "Up to 10 eV, the mean ε₂, smoothed by 0.1 eV, has peaks of 8.1 at 3.7 eV, 6.7 at 4.8 eV and 7.3 at 8.6 eV.", "The index rises by 0.3167 from 656 to 486 nm, for an Abbe number of 4.6, which doesn't count, since the crystal absorbs at or near those wavelengths.", "Sunlight (AM1.5G) offers 8.5 mA/cm² above the band gap of 2.33 eV, of which a film 500 nm thick on a mirror, with no reflection at its front, absorbs 4.1 by direct transitions. With only the radiative loss of a perfect absorber with that gap, a film's efficiency would be 7.6%. With so indirect a gap a real film also absorbs with a phonon's help, as silicon does, and could be far more efficient.", "Spin–orbit coupling, which is left out, narrows the least direct gap by 0.11 eV, and may move the onsets by as much.", "The remaining notes are on the crystal's structure and ground state.", "In our tests on crystals of molecules, so narrow a gap in r²SCAN+rVV10 was typically 25 to 40% narrower than HSE06's, which may itself be too narrow."]}, "run_times": {"this_property": ["HSE06 single point with band energies (17 atoms, 3×3×3 k-mesh, bands at 3 k-points): 10 s on 16 vCPUs (AMD EPYC).", "r²SCAN+rVV10 single point with independent-particle optics (17 atoms, 4×4×4 k-mesh, 98 bands, k·p interpolation between the k-points): 32 s on 4 vCPUs (AMD EPYC).", "r²SCAN+rVV10 single point with independent-particle optics (17 atoms, 4×4×4 k-mesh, 1 k-point for the optics, 27 empty bands): 17 s on 4 vCPUs (AMD EPYC).", "Together these used 5.9 vCPU-minutes."]}}